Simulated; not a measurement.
{"formula": "Ca2LaZn4Si4", "space_group": "Immm", "property": "vacancy", "of": {"defect": "Ca vacancy", "charge": 0}, "method": {"name": "r²SCAN supercell, relaxed in a fixed cell", "program": "dft", "known_error": "In 25 pure metals the vacancy's energy was 0.3 eV from the measured one on average and up to 1.1 eV off; no alloy or metallic compound was checked, and of magnetic compounds only two oxides, whose O vacancies were 0.3 and 0.9 eV too high."}, "notes": ["It is in a supercell of 55 atoms that repeats every 9.4 Å.", "Its cell was run without spin, so no moment was looked for.", "In the compound the chemical potential of Ca is at most its element's, and wherever it is lower, the vacancy costs less by as much."], "values": {"formation_energy_with_its_atom_put_in_its_element_eV": 3.0, "the_same_with_no_atom_moved_eV": 3.06, "element_as": "fcc Ca (space group Fm-3m)", "change_of_net_moment_muB": null}, "structure": {"cell": {"a": 4.168, "b": 4.25, "c": 24.757}, "sites": [["Ca", "4i", 0, 0, 0.1474], ["La", "2b", 0, 0.5, 0.5], ["Zn", "4i", 0, 0, 0.4036], ["Zn", "4j", 0.5, 0, 0.2503], ["Si", "4i", 0, 0, 0.3076], ["Si", "4j", 0.5, 0, 0.4521]], "relaxed_in": "r²SCAN", "starting_structure": "a calculated one from the Open Quantum Materials Database"}, "ground_state": {"method": "r²SCAN", "program": "dft", "energy_above_hull_meV_per_atom": 14, "magnetic_order": "none"}, "notes_on_the_results": {"notes": ["Relaxing moves the nearest atoms: 6 Si by under 0.01 Å; 8 Zn by 0.03 Å inwards on average.", "A learned potential (PET-OMat) gave DFT its first guess, and found no other low minimum by pushing the atoms around this vacancy."]}, "run_times": {"this_property": ["The learned potential PET-OMat, relaxations of a supercell with a vacancy (54 atoms, 1 defect position): 28 s on 16 vCPUs (Intel Xeon).", "r²SCAN relaxation in a fixed cell, 2 runs (18 k-points, 4 steps): 42 s (54 atoms) and 48 s (55 atoms) on 16 vCPUs (AMD EPYC).", "r²SCAN single point, 3 runs: from 28 s (54 atoms, 18 k-points) to 2.7 min (54 atoms, 144 k-points) on 16 vCPUs (AMD EPYC), summing to 3.8 min.", "r²SCAN single point (11 atoms, 90 k-points): 13 s on 4 vCPUs (AMD EPYC).", "Together these used 92 vCPU-minutes.", "Its runs, timed or not, include those on the perfect crystal, but not any shared ones behind its element's energy."]}}